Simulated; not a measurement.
{"formula": "Cs3NaAg2H6", "space_group": "P-3m1", "property": "band gap", "method": {"name": "HSE06, without phonons or spin–orbit coupling, but for the values that name the coupling", "program": "dft", "known_error": "In our tests on 80 compounds of Cu or Ag, HSE06 missed the measured gap by 0.35 eV on average, and was usually too narrow."}, "notes": ["HSE06's band edges were sought on its k-mesh, at points where the ground state's bands lie at or near their edges, and where its own levels pointed to a narrower gap. So a place that symmetry doesn't fix is usually taken from those bands, and is only rough.", "Coordinates of k are in the reciprocal axes of the conventional cell."], "values": {"band_gap_eV": 2.82, "gap_type": "indirect", "valence_top_at": "L", "conduction_bottom_at": "near k = (0, 0, 0.25)", "least_direct_gap_eV": 3.12, "least_direct_gap_at": "A", "band_gap_with_spin_orbit_eV": 2.81}, "structure": {"cell": {"a": 6.533, "c": 7.703}, "sites": [["Cs", "1a", 0, 0, 0], ["Cs", "2d", "1/3", "2/3", 0.2882], ["Na", "1b", 0, 0, 0.5], ["Ag", "2d", "1/3", "2/3", 0.713], ["H", "6i", 0.1753, 0.8247, 0.7024]], "relaxed_in": "r²SCAN", "starting_structure": "a calculated one from the Alexandria database"}, "ground_state": {"method": "r²SCAN", "program": "dft", "energy_above_hull_meV_per_atom": 29, "band_gap_eV": 2.18, "magnetic_order": "none"}, "notes_on_the_results": {"notes": ["The gap with spin–orbit coupling is HSE06's, less the 0.01 eV that the coupling takes from the gap in r²SCAN on this structure."]}, "run_times": {"this_property": ["HSE06 single point with band energies (12 atoms, 36 k-points, bands at 4 k-points): 10 s on 16 vCPUs (AMD EPYC).", "r²SCAN+SOC single point with band energies (12 atoms, 36 k-points, with a search for the band edges over many further k-points): 10 s on 16 vCPUs (Intel Xeon).", "Together these used 5.3 vCPU-minutes.", "Of these, the runs added for a study of the band edges with spin–orbit coupling (methods run: r²SCAN+SOC) used 2.7 vCPU-minutes.", "A calculation may also rest on runs that weren't added for it."]}}